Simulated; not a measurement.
{"step": "CHCCHCHC* → CCHCHC* + CH*", "face": "θ-CuAl₂(001)", "about": "Part of a network of reactions for the thermal atomic layer deposition of CuAl2 on itself. The slab was cut from the crystal at rev-vdW-DF2's lattice (a = 6.044, c = 4.870 Å), and is 7.1 Å thick, with its lowest 55% of atoms held and Al outermost. In rev-vdW-DF2 it had the lowest surface energy of 29 endings of 9 low-index faces that aren't polar, each in its smallest cell, at chemical potentials midway between those of the film's equilibria with its two neighbouring solids. In rev-vdW-DF2's tests of this slab with Cl, CO and an adatom, a finer k-mesh than the energies' moved an energy of adsorption by up to 0.07 eV (5.8%), a wider cell (where the site was the same) by 0.02 eV (1.8%), and more held layers by 0.10 eV (8.0%), where the percentages are of those energies' mean size. The film is taken to be this form of the crystal, though it may grow in another, or be amorphous.", "method": "Plane-wave PAW DFT in our DFT code. rev-vdW-DF2 made the structures and vibrations, from starts that learned potentials proposed, and r²SCAN+rVV10, optB88-vdW and RPBE are single points on those structures. optB88-vdW is close kin to rev-vdW-DF2, so their agreement shows little, and RPBE has no dispersion, so it binds large fragments too weakly. A star marks what is adsorbed. Each fragment is alone in its cell on a clean face, where a film that grows is crowded and rough. Energies are electronic, with no zero-point energy unless they say so. The slab is Al64Cu24, with its lowest 48 atoms held, in a cell of 1.46 nm² by 25 Å, with a dipole correction. Its k-mesh is 3×3 for structures and 3×3 for energies, which are extrapolated from a Gaussian smearing of 0.2 eV. Each energy had a search for lower electronic states. rev-vdW-DF2's also tested for a magnet, and the other methods have spin only where it found one. Wavenumbers are with the slab held still, so by the reduced mass the stretch of a bond to one of its atoms is too low, by up to about half where that atom is much the lighter. Reactants and products are each at their lowest found, and apart, from runs that aren't among those timed here. Atoms count as bonded within 1.22 times the sum of their covalent radii plus 0.1 Å, and hollows of different stacking aren't told apart.", "search": "The learned potential PET-MAD began 18 scans and 40 guesses with the bonds half made, and refined the lowest, which it also tried at 24 other places. Another learned potential climbed from 32 copies of the lowest tops. DFT tried 3 of the lowest paths, and a lower one may exist. Moves between sites and conformers are taken to be faster than the step. One calculator jumped between all these structures, which is the likely cause of any warning on its trajectory's energy.", "known_errors": ["Against 15 barriers of small molecules on Ru, Rh, Ir and NiAl, derived from measurements (three are those of functionals that match molecular beams, one of them RPBE), the mean absolute error was 0.41 eV (46% of the mean size) in rev-vdW-DF2, 0.50 (55%) in r²SCAN+rVV10, 0.35 (39%) in optB88-vdW and 0.16 (18%) in RPBE. On average rev-vdW-DF2 put the 7 from the gas 0.56 eV (77%) too low, the 5 splittings on the surface 0.29 eV (31%) too low and the 3 recombinations 0.28 eV (22%) too high. In rev-vdW-DF2, 29 differences between them of over 0.2 eV (0.87 on average) were 58% off, and 86% had the right sign. So rev-vdW-DF2 missed our pass mark (0.2 eV and 25%, with differences under 50% off and 85% right in sign). RPBE met it. Trends between faces are barely tested. No measured case had a halogen, a precursor or a large ligand, or was on Mo or a silicide.", "A random 162 steps were searched again on PET-MAD alone, about three times as hard and from another seed. In rev-vdW-DF2 its top was over 0.1 eV lower (about 14% of a typical barrier) in 24, and that much higher in 11. Only 10 of the lower ones were converged saddles that lead to the products, and those were at most 0.5 eV lower.", "As a test of the program alone, VASP made r²SCAN+rVV10 single points on the same structures for 1099 steps of smaller fragments without spin. Its barriers differed from our DFT code's by a mean 0.004 eV (0.6% of their mean size), and by at most 0.03."], "outcome": "The top is a saddle that was converged on DFT's forces, with a negative curvature along its mode. DFT relaxations from its two sides gave the structures before and after it. Those could stop at 0.05 eV/Å, so either may be a shelf and no true minimum.", "top_above_the_reactants_eV": {"rev-vdW-DF2": 1.59, "r²SCAN+rVV10": 1.67, "optB88-vdW": 1.56, "RPBE": 1.75, "range": "0.19 eV, 12% of their mean size (0.11 eV without RPBE)"}, "reaction_energy_eV": {"rev-vdW-DF2": 0.43, "r²SCAN+rVV10": 0.5, "optB88-vdW": 0.33, "RPBE": 0.4, "range": "0.17 eV, 41% of their mean size (0.17 eV without RPBE)", "signs": "agree"}, "rates": {"about": "By transition-state theory, at kT/h over the highest in free energy of the top and the two sides, with no tunnelling, diffusion or count of equivalent paths. Where two fragments meet, a constant is per site, and is to be multiplied by both coverages. The adsorbate's atoms vibrate harmonically on a rigid slab, with imaginary modes and those under 50 cm⁻¹ raised to that, which understates the entropy of what is loosely bound.", "°C": [200, 300, 400], "forward": {"rev-vdW-DF2_zero_point_change_to_the_top_eV": -0.09, "rev-vdW-DF2_prefactor_over_the_top_at_300_°C_per_s": "7.2e+12", "log10_rate_constant_per_s": {"rev-vdW-DF2": [-3.2, -0.4, 1.7], "r²SCAN+rVV10": [-4.1, -1.1, 1.0], "optB88-vdW": [-2.9, -0.1, 1.9], "RPBE": [-4.9, -1.7, 0.5], "range": [2.0, 1.6, 1.4], "range_without_RPBE": [1.2, 1.0, 0.9]}}, "backward": {"rev-vdW-DF2_zero_point_change_to_the_top_eV": -0.01, "rev-vdW-DF2_prefactor_over_the_top_at_300_°C_per_s": "7.7e+12", "log10_rate_constant_per_s": {"rev-vdW-DF2": [0.6, 2.7, 4.3], "r²SCAN+rVV10": [0.5, 2.7, 4.2], "optB88-vdW": [-0.1, 2.2, 3.8], "RPBE": [-1.4, 1.1, 2.9], "range": [2.0, 1.6, 1.4], "range_without_RPBE": [0.7, 0.5, 0.5]}}}, "in_rev-vdW-DF2": {"apart": {"CHCCHCHC*": "C to 3 Al; C to 1 Al; C to 2 Al", "CH*": "C to 3 Al", "CCHCHC*": "C to 3 Al (×2)"}, "along_the_path": {"before": {"eV_against_the_top_on_the_structures_mesh": -1.03, "parting_C6–C7_Å": 1.42, "bonded": "C to 3 Al; C to 2 Al (×2)"}, "top": {"eV_against_the_top_on_the_structures_mesh": 0.0, "parting_C6–C7_Å": 2.1, "bonded": "C to 3 Al (×2); C to 2 Al"}, "after": {"eV_against_the_top_on_the_structures_mesh": -1.04, "parting_C6–C7_Å": 3.62, "bonded": "C to 3 Al (×2); C to 2 Al and 1 Cu"}}, "at_the_top": {"bonds_to_the_slab_Å": {"C1–Al(s)": [1.95, 2.02, 2.02], "C6–Al(s)": [1.97, 2.05], "C7–Al(s)": [1.98, 2.04, 2.16]}, "own_bonds_Å": {"C1–C2": 1.45, "C2–H3": 1.1, "C2–C4": 1.4, "C4–H5": 1.1, "C4–C6": 1.45, "C7–H8": 1.1}, "bader_charge_e": -4.76, "bader_charges_e": {"C1": -1.92, "C2": -0.04, "H3": 0.02, "C4": -0.06, "H5": 0.01, "C6": -1.16, "C7": -1.68, "H8": 0.05}, "work_function_eV": {"clean": 4.06, "with_it": 4.04}, "largest_move_of_a_slab_atom_Å": 0.71, "wavenumbers_cm-1": "338i 142 237 269 321 391 427 464 494 542 595 708 713 780 841 893 1016 1117 1148 1335 1350 2982 3010 3018", "structure_Å": "C1 0.00 0.00 1.24; C2 -0.28 0.86 2.38; H3 -0.77 0.47 3.28; C4 0.00 2.22 2.33; H5 -0.31 2.84 3.19; C6 0.67 2.86 1.21; C7 2.70 2.30 1.24; H8 2.78 2.38 2.33; Al(s) 0.63 -1.62 0.36; Al(s) 1.31 1.17 0.24; Al(s) -1.47 0.40 -0.08; Al(s) 0.57 4.63 0.35; Al(s) 3.48 3.65 0.03; Al(s) 4.09 0.91 0.34"}}, "doubts": ["Some of these results are doubtful; see the notes after them."], "notes_on_the_results": {"doubts": ["The top moves distant atoms of the slab by up to 0.49 Å, so its energy may include a change of the face itself."]}, "run_times": ["a search for a fragment's poses with the learned potential PET-MAD (96 atoms): 559 s on 16 vCPUs (AMD EPYC).", "a search for a step's saddles with the learned potential PET-MAD (96 atoms): 447 s on 16 vCPUs (AMD EPYC).", "rev-vdW-DF2 search for a saddle and its ends in our DFT code, with the learned potential PET-MAD choosing the steps (96 atoms): 1,694 s on 16 vCPUs (Intel Xeon).", "rev-vdW-DF2 relaxation of a slab in our DFT code (88 atoms): 45 s on 16 vCPUs (AMD EPYC).", "rev-vdW-DF2 single point on a slab in our DFT code, with a search for lower electronic states, 3 runs (88 to 96 atoms): 29 to 395 s each on 16 vCPUs (AMD EPYC, Intel Xeon).", "r²SCAN+rVV10 single point on a slab in our DFT code, with a search for lower electronic states, 2 runs (88 to 96 atoms): 112 to 157 s each on 16 vCPUs (AMD EPYC).", "optB88-vdW single point on a slab in our DFT code, with a search for lower electronic states, 2 runs (88 to 96 atoms): 32 to 50 s each on 16 vCPUs (AMD EPYC).", "RPBE single point on a slab in our DFT code, with a search for lower electronic states, 2 runs (88 to 96 atoms): 34 to 195 s each on 16 vCPUs (AMD EPYC, Intel Xeon).", "searches for saddles and their ends with a learned potential, and not DFT (96 atoms): 22 s on one shared H100.", "rev-vdW-DF2 force constants of an adsorbate by finite differences in our DFT code, 2 runs (96 atoms): 822 to 1,388 s each on 16 vCPUs (AMD EPYC, Intel Xeon)."]}